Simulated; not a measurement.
{"formula": "Ag2AlAsS4", "space_group": "P1", "property": "elastic stiffness", "method": {"name": "r²SCAN, from the stresses under strains of about 1% with the atoms relaxed, at 0 K", "program": "dft", "known_error": "In our tests of r²SCAN on semiconductors and insulators without moments, the bulk modulus was typically 6% from the measured one (167 crystals), and the shear modulus 4%, mostly too high (57)."}, "notes": ["The constants are the independent ones, in Voigt's notation, with x along a and y in the plane of a and b.", "The first three moduli are a polycrystal's, as Hill's means of Reuss's and Voigt's bounds, and they give the sound speeds and the Debye temperature. The hydrostatic bulk modulus is a single crystal's, in the limit of zero pressure. The minimum conductivity is Cahill's estimate of what vibrations alone would carry in the same solid fully disordered, at high temperature, and isn't the crystal's.", "An elastically stable crystal can still have unstable vibrations.", "The remaining notes are on the crystal's structure and ground state.", "r²SCAN puts Cu's and Ag's filled d levels too high, so such a compound's gap is typically 0.6 to 1.1 eV too narrow, and can close."], "caution": "Some of these results are doubtful; see the notes after them.", "structure": {"cell": {"a": 5.193, "b": 6.283, "c": 6.364, "alpha": 71.73, "beta": 67.52, "gamma": 88.49}, "sites": [["Ag", "1a", 0, 0, 0], ["Ag", "1a", 0.1957, 0.6367, 0.5636], ["Al", "1a", 0.4594, 0.4961, 0.0044], ["As", "1a", 0.6971, 0.2619, 0.4622], ["S", "1a", 0.1368, 0.186, 0.2536], ["S", "1a", 0.3862, 0.8097, 0.7777], ["S", "1a", 0.6532, 0.6141, 0.2235], ["S", "1a", 0.8047, 0.3361, 0.7593]], "relaxed_in": "r²SCAN", "starting_structure": "a calculated one from the Alexandria database"}, "values": {"bulk_modulus_GPa": 27.1, "shear_modulus_GPa": 10.8, "young_modulus_GPa": 28.7, "poisson_ratio": 0.32, "elastically_stable": true, "elastic_constants_GPa": {"C11": 28.7, "C12": 21.9, "C13": 24.8, "C22": 38.7, "C23": 29.8, "C33": 57.9, "C44": 16.1, "C55": 16.6, "C66": 13.9, "C14": 5.0, "C15": 5.6, "C16": 2.0, "C24": 7.4, "C25": 1.1, "C26": -3.1, "C34": 11.2, "C35": 1.0, "C36": 0.9, "C45": -0.8, "C46": -4.0, "C56": 3.0}, "density_g_per_cm3": 4.09, "hydrostatic_bulk_modulus_GPa": 23.2, "bulk_modulus_bounds_GPa": [23.2, 30.9], "shear_modulus_bounds_GPa": [9.1, 12.6], "universal_anisotropy_index": 2.2, "bulk_over_shear_modulus": 2.5, "young_moduli_along_x_y_z_GPa": [12.7, 17.2, 28.4], "linear_compressibilities_along_x_y_z_per_TPa": [30.6, 9.52, 2.96], "longitudinal_sound_speed_km_per_s": 3.19, "transverse_sound_speed_km_per_s": 1.63, "mean_sound_speed_km_per_s": 1.82, "debye_temperature_K": 192, "minimum_lattice_thermal_conductivity_W_per_m_K": 0.45}, "ground_state": {"method": "r²SCAN", "program": "dft", "energy_above_hull_meV_per_atom": 104, "magnetic_order": "none"}, "notes_on_the_results": {"notes": ["The crystal is so anisotropic that its polycrystal's shear modulus, and what follows from that, is only a rough guide."]}, "run_times": {"this_property": ["r²SCAN relaxation in a fixed cell for the elastic constants, 13 runs (8 atoms, 120 k-points): from 10 s (4 steps) to 49 s (7 steps) on 16 vCPUs, summing to 7.3 min."]}}